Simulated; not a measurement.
{"formula": "Y3Al5O12", "space_group": "Ia-3d", "property": "point defect", "of": {"defect": "Hf on Al's site", "site": ["Al", "16a", 0, 0, 0]}, "method": {"name": "DD-RSH-CAM supercell at one k-point, with the atoms relaxed from where r²SCAN left them after a search in PBEsol, and corrected for its size, with r²SCAN's changes of energy in a larger supercell of 160 atoms", "program": "VASP 6.6.1, with our DFT code for the band gap and the permittivities, and pydefect 0.10.1 for the correction", "known_error": "Seventeen donors' levels were 0.19 eV from measured ones on average, but the six deeper than 0.1 eV were 0.4 off and the worst 1.7; those tests had no larger supercell and no relaxation in the hybrid. This method failed a later check on impurities of many sorts, though it would have passed without the cases in Ge. It missed 6 of 24 measured levels, and we allowed at most a fifth. With each missed one put at a band edge, it was off by 19% of the gap on average, and a guess of mid-gap by 28%. That leaves out 82 more, which it hadn't settled or hadn't been run for. Of the 17 in hosts other than Ge it missed 3, and was off by 14%, against that guess's 25%."}, "notes": ["Each charge's spin was chosen at a k-point that splits degenerate levels, and in PBEsol unless another came close there, so a higher one may be the true one. Only the nearest neighbours are listed, so longer bonds may be left out. An element's sites are numbered in the order in which the structure lists them.", "In our tests on nine oxides of Zn, Cd or main-group metals, DD-RSH-CAM's gap was always wider than the measured one, by 0.7 eV on average. So this gap may be too wide, and levels may lie nearer one edge or both than is given.", "Spin–orbit coupling is left out, though it is strong in the 5d shell of Hf, so any level or spin that involves that shell is less sure.", "The remaining notes are on the crystal's structure and ground state.", "The gap in r²SCAN is typically 20 to 30% too narrow, by our tests."], "caution": "Some of these results are doubtful; see the notes after them.", "structure": {"cell": {"a": 12.01}, "sites": [["Y", "24c", 0.125, 0, 0.25], ["Al", "16a", 0, 0, 0], ["Al", "24d", 0.375, 0, 0.25], ["O", "96h", 0.0307, 0.0504, 0.6489]], "relaxed_in": "r²SCAN", "starting_structure": "a measured one from the Crystallography Open Database"}, "values": {"host_band_gap_eV": 8.15, "stable_charges": null, "transition_levels": [{"charges": "+1/-1", "above_valence_band_eV": null, "below_conduction_band_eV": null}]}, "ground_state": {"method": "r²SCAN", "program": "our DFT code", "energy_above_hull_meV_per_atom": 0, "magnetic_order": "none"}, "notes_on_the_results": {"notes": ["Charges from +1 to −1 were calculated, in a supercell of 80 atoms whose images lie 10.4 Å apart. There, at one mean-value k-point, away from Γ, VASP relaxed 21 defect structures with PBEsol, and then, with r²SCAN, the best at each charge that the defect held. A relaxation stops, often at its first step in the second functional, once it is predicted to gain under 4 meV more in the first or 8 meV in the second, and that gain is counted. One that runs out of steps may have up to 50 meV left. The size correction (after Kumagai and Oba) uses a static permittivity of 11.1. Each of two sites of Al had its own search through the charges. The numbers here are for the site Al1, on which the defect costs least in PBEsol at a charge of +1.", "VASP then relaxed the perfect cell and two of the defect's structures in DD-RSH-CAM, on the same lattice. The perfect cell's atoms moved by up to 0.02 Å, which gained 0.06 eV, and the defect's structures were given the same moves beforehand. The valence-band top is the perfect cell's highest level, moved by r²SCAN's step from its k-point to the true top. The gap of 8.15 eV is DD-RSH-CAM's by our DFT code on r²SCAN's structure, plus the 0.04 eV by which relaxing widened it at the cell's k-point. DD-RSH-CAM's share of exact exchange falls from 100% at short range to 29% at long range, which is the inverse of the crystal's electronic permittivity, and is half way between at 0.3 Å.", "The study in r²SCAN has these doubts. At a charge of −1, but for the move of the conduction-band bottom to HSE06's, electrons are bound hardly more deeply than in the perfect crystal, if at all, and may lie on the host. So that charge isn't counted. Whether a charge more negative than 0 is stable isn't known, since that turns on an energy that this method can't give. The hybrid started only from its structures, so a level beside a charge of −1 isn't settled here either.", "With r²SCAN, VASP also relaxed the states that are stable or nearly so in a larger supercell, of 160 atoms whose images lie 12.0 Å apart, and corrected them likewise. That changed their energies by −0.01 eV at +1 and −0.08 eV at −1. DD-RSH-CAM wasn't run in that cell, and its energies at those charges are given the same changes.", "As the Fermi level rises through the gap, the defect's charge seems to go from +1 to −1. (+1/−1) isn't settled: at a charge of 0, the search for a trapped electron found only one that has at most a quarter of its orbital on any one atom, and whose depth this method can't give. Such a carrier can still be a small polaron that one atom shares with its neighbours. By r²SCAN or r²SCAN+rVV10, with the self-interaction taken out, most that we examined had over two thirds of their orbital on seven atoms. Whatever that state's energy, the charges +1 and −1 cross 7.39 eV above the valence-band top and 0.76 eV below the conduction-band bottom, so the donor level is at least that deep. The charge of −1 may not be stable at all, since the state at a charge of 0 may lie lower.", "Counting from the valence-band top, the study from r²SCAN's energies, in HSE06's gap of 6.3 eV, has (+1/−1) unsettled at 6.03 eV. Not all of that study's levels are settled.", "At a charge of +1, it has 6 O at 2.04 Å, where Al had 6 O at 1.92 Å. At a charge of −1, it has 6 O at 2.01 to 2.14 Å, where Al had 6 O at 1.92 Å.", "The defect's own relaxation in DD-RSH-CAM gained 0.01 eV at +1 and 0.05 eV at −1.", "Where Hf has a partly filled d or f shell, its levels are less sure, since its starting structures and spins come from semilocal functionals, and a hybrid too can misplace such a shell. At a charge of −1 the extra electrons spread widely from each of the search's usual starting structures that settled in PBEsol, whose conduction band lies too low. So three distorted starting structures were relaxed again at a k-point where that band lies 0.50 eV higher. The lowest structure that kept those electrons localised was relaxed in r²SCAN at the usual k-point, and kept them there too.", "The levels on the other site are only for information, and are from r²SCAN's energies in the first supercell, counted from HSE06's valence-band top. On Al2 it costs 1.54 eV more in mid-gap, and has (+1/0) at 5.50 eV.", "No functional gave this defect settled charges or levels, so there are none to compare."]}, "run_times": {"this_property": ["Our DFT code, r²SCAN DFPT permittivity and Born charges with their ground state (80 atoms, 3×3×3 k-mesh, further k-points of its own for the field's response): 52 s on 16 vCPUs (Intel Xeon).", "Our DFT code, RPA@r²SCAN dielectric matrix at one q-point with its ground state (80 atoms, 1 k-point, 3,614 empty bands, 100 eV screening cutoff): 3.1 min on 16 vCPUs (AMD EPYC).", "Our DFT code, DD-RSH-CAM single point (80 atoms, 2×2×2 k-mesh): 2.1 min on 16 vCPUs (AMD EPYC).", "Our DFT code, DD-RSH-CAM's screened stand-in single point with band energies (80 atoms, 2×2×2 k-mesh, bands at 1 k-point): 2.2 min on 32 vCPUs (AMD EPYC).", "Our DFT code, r²SCAN single point (80 atoms, 3×3×3 k-mesh): 9 s on 16 vCPUs (AMD EPYC).", "Our DFT code, HSE06 single point with band energies (80 atoms, 2×2×2 k-mesh, bands at 1 k-point): 2.5 min on 32 vCPUs (AMD EPYC).", "Our DFT code, r²SCAN single point with band energies (80 atoms, 3×3×3 k-mesh, bands at 4 k-points): 14 s on 16 vCPUs (AMD EPYC).", "Our DFT code, r²SCAN DFPT Γ-point phonons, permittivity and Born charges with their ground state (80 atoms, 3×3×3 k-mesh, further k-points of its own for the field's response): 4.8 min on 16 vCPUs (AMD EPYC).", "pydefect, finite-size charge corrections, 35 runs: 2 to 4 s each on 4 vCPUs, summing to 83 s.", "Its runs, timed or not, include those on the perfect crystal, and the semilocal search for the defect's structures."]}}